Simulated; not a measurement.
{"step": "MoCp2Cl2* + B* → MoCp2Cl* + BCl*", "abbreviations": {"Cp": "cyclopentadienyl, C5H5"}, "face": "Mo(110)", "about": "Part of a network of reactions for the thermal atomic layer deposition of Mo on itself. The slab was cut from the crystal at rev-vdW-DF2's lattice (a = 3.149 Å), and is 6.7 Å thick, with its lowest 50% of atoms held. In rev-vdW-DF2's tests of this slab with Cl, CO and an adatom, a finer k-mesh than the energies' moved an energy of adsorption by up to 0.03 eV (1.5%), a wider cell (where the site was the same) by 0.02 eV (0.8%), and more held layers by 0.02 eV (0.9%), where the percentages are of those energies' mean size. ", "method": "Plane-wave PAW DFT in our DFT code. rev-vdW-DF2 made the structures and vibrations, from starts that learned potentials proposed, and r²SCAN+rVV10, optB88-vdW and RPBE are single points on those structures. optB88-vdW is close kin to rev-vdW-DF2, so their agreement shows little, and RPBE has no dispersion, so it binds large fragments too weakly. A star marks what is adsorbed. Each fragment is alone in its cell on a clean face, where a film that grows is crowded and rough. Energies are electronic, with no zero-point energy unless they say so. The slab is Mo100, with its lowest 50 atoms held, in a cell of 1.75 nm² by 27.5 Å, with a dipole correction. Its k-mesh is 2×2 shifted for structures and 3×3 for energies, which are extrapolated from a Gaussian smearing of 0.2 eV. Each energy had a search for lower electronic states. rev-vdW-DF2's also tested for a magnet, and the other methods have spin only where it found one. Wavenumbers are with the slab held still, so by the reduced mass the stretch of a bond to one of its atoms is too low, by up to about half where that atom is much the lighter. Reactants and products are each at their lowest found, and apart, from runs that aren't among those timed here. For a metal complex that any cycle doses, a whole silane, H2, O2, O3 and N2O, that is only among the forms in which it lands from the gas. Atoms count as bonded within 1.22 times the sum of their covalent radii plus 0.1 Å, and hollows of different stacking aren't told apart.", "search": "The learned potential PET-MAD began 36 scans and 80 guesses with the bonds half made, and refined the lowest, which it also tried at 24 other places. Another learned potential climbed from 32 copies of the lowest tops. A second search began from a low pose of MoCp2Cl2* that DFT had relaxed. DFT tried 5 of the lowest paths, and a lower one may exist. Moves between sites and conformers are taken to be faster than the step. One calculator jumped between all these structures, which is the likely cause of any warning on its trajectory's energy.", "known_errors": ["Against 15 barriers of small molecules on Ru, Rh, Ir and NiAl, derived from measurements (three are those of functionals that match molecular beams, one of them RPBE), the mean absolute error was 0.41 eV (46% of the mean size) in rev-vdW-DF2, 0.50 (55%) in r²SCAN+rVV10, 0.35 (39%) in optB88-vdW and 0.16 (18%) in RPBE. On average rev-vdW-DF2 put the 7 from the gas 0.56 eV (77%) too low, the 5 splittings on the surface 0.29 eV (31%) too low and the 3 recombinations 0.28 eV (22%) too high. In rev-vdW-DF2, 29 differences between them of over 0.2 eV (0.87 on average) were 58% off, and 86% had the right sign. So rev-vdW-DF2 missed our pass mark (0.2 eV and 25%, with differences under 50% off and 85% right in sign). RPBE met it. Trends between faces are barely tested. No measured case had a halogen, a precursor or a large ligand, or was on Mo or a silicide.", "In all 26 whole reactions that were checked against tabulated enthalpies (of metal halides, carbonyls and RuO₄), all four methods put the way from the gaseous precursor to the film too far uphill, by a mean 1.6 to 1.9 eV a molecule (47% to 57% of the mean size). Their spread doesn't show this error, and how it's shared among the steps is unknown.", "A random 162 steps were searched again on PET-MAD alone, about three times as hard and from another seed. In rev-vdW-DF2 its top was over 0.1 eV lower (about 14% of a typical barrier) in 24, and that much higher in 11. Only 10 of the lower ones were converged saddles that lead to the products, and those were at most 0.5 eV lower.", "As a test of the program alone, VASP made r²SCAN+rVV10 single points on the same structures for 1099 steps of smaller fragments without spin. Its barriers differed from our DFT code's by a mean 0.004 eV (0.6% of their mean size), and by at most 0.03."], "outcome": "The top is a saddle that was converged on DFT's forces, with a negative curvature along its mode. DFT relaxations from its two sides gave the structures before and after it. Those could stop at 0.05 eV/Å, so either may be a shelf and no true minimum.", "top_above_the_reactants_eV": {"rev-vdW-DF2": 1.49, "r²SCAN+rVV10": 1.63, "optB88-vdW": 1.45, "RPBE": 1.22, "range": "0.41 eV, 28% of their mean size (0.18 eV without RPBE)"}, "reaction_energy_eV": {"rev-vdW-DF2": -2.58, "r²SCAN+rVV10": -2.59, "optB88-vdW": -2.42, "RPBE": -2.11, "range": "0.48 eV, 20% of their mean size (0.17 eV without RPBE)", "signs": "agree"}, "rates": {"about": "By transition-state theory, at kT/h over the highest in free energy of the top and the two sides, with no tunnelling, diffusion or count of equivalent paths. Where two fragments meet, a constant is per site, and is to be multiplied by both coverages. The adsorbate's atoms vibrate harmonically on a rigid slab, with imaginary modes and those under 50 cm⁻¹ raised to that, which understates the entropy of what is loosely bound.", "°C": [200, 300, 400], "forward": {"rev-vdW-DF2_zero_point_change_to_the_top_eV": 0.03, "rev-vdW-DF2_prefactor_over_the_top_at_300_°C_per_s": "1.1e+13", "log10_rate_constant_per_s": {"rev-vdW-DF2": [-3.2, -0.3, 1.7], "r²SCAN+rVV10": [-4.7, -1.6, 0.6], "optB88-vdW": [-2.8, 0.0, 2.0], "RPBE": [-0.3, 2.0, 3.7], "range": [4.4, 3.6, 3.1], "range_without_RPBE": [1.9, 1.6, 1.4]}}, "backward": {"rev-vdW-DF2_zero_point_change_to_the_top_eV": 0.09, "rev-vdW-DF2_prefactor_over_the_top_at_300_°C_per_s": "1.2e+13", "log10_rate_constant_per_s": {"rev-vdW-DF2": [-31.2, -23.5, -18.1], "r²SCAN+rVV10": [-32.9, -24.8, -19.2], "optB88-vdW": [-29.1, -21.7, -16.6], "RPBE": [-23.4, -17.0, -12.6], "range": [9.5, 7.8, 6.6], "range_without_RPBE": [3.8, 3.1, 2.6]}}}, "in_rev-vdW-DF2": {"apart": {"MoCp2Cl2*": "Mo to 1 Mo; C to 2 Mo (×2); C to 1 Mo (×3); H to 1 Mo; Cl to 2 Mo; Cl to 1 Mo", "B*": "B to 4 Mo", "MoCp2Cl*": "Mo to 4 Mo; C to 2 Mo (×6); C to 1 Mo (×4); Cl to 3 Mo", "BCl*": "B to 4 Mo"}, "along_the_path": {"before": {"eV_against_the_top_on_the_structures_mesh": -0.26, "parting_Mo1–Cl22_Å": 2.39, "forming_Cl22–B24_Å": 3.56, "bonded": "C to 1 Mo (×2); C to 3 Mo; H to 1 Mo; C to 2 Mo (×2); B to 4 Mo"}, "top": {"eV_against_the_top_on_the_structures_mesh": 0.0, "parting_Mo1–Cl22_Å": 2.69, "forming_Cl22–B24_Å": 2.21, "bonded": "C to 1 Mo (×2); C to 3 Mo; H to 1 Mo; C to 2 Mo (×2); Cl to 1 Mo; B to 4 Mo"}, "after": {"eV_against_the_top_on_the_structures_mesh": -0.27, "parting_Mo1–Cl22_Å": 4.56, "forming_Cl22–B24_Å": 1.79, "bonded": "C to 1 Mo (×2); C to 3 Mo; H to 1 Mo; C to 2 Mo (×2); B to 4 Mo"}}, "at_the_top": {"bonds_to_the_slab_Å": {"C12–Mo(s)": [2.42], "C14–Mo(s)": [2.26, 2.45, 2.68], "H15–Mo(s)": [2.03], "C16–Mo(s)": [2.27], "C18–Mo(s)": [2.36, 2.52], "C20–Mo(s)": [2.46, 2.52], "Cl22–Mo(s)": [2.94], "B24–Mo(s)": [2.14, 2.15, 2.39, 2.56]}, "own_bonds_Å": {"Mo1–C2": 2.26, "Mo1–C4": 2.37, "C2–C4": 1.43, "Mo1–C6": 2.35, "C4–C6": 1.41, "Mo1–C8": 2.25, "C6–C8": 1.44, "Mo1–C10": 2.2, "C2–C10": 1.44, "C8–C10": 1.44, "Mo1–C12": 2.35, "Mo1–C14": 2.17, "C12–C14": 1.5, "Mo1–H15": 2.17, "C14–H15": 1.14, "Mo1–C16": 2.18, "C14–C16": 1.54, "C16–C18": 1.5, "C12–C20": 1.49, "C18–C20": 1.48, "Mo1–Cl22": 2.69, "Mo1–Cl23": 2.44, "Cl22–B24": 2.21}, "bader_charge_e": -1.79, "bader_charges_e": {"Mo1": 1.41, "C2": -0.14, "C4": -0.09, "C6": -0.12, "C8": -0.14, "C10": -0.14, "C12": -0.28, "C14": -0.5, "C16": -0.34, "C18": -0.27, "C20": -0.24, "Cl22": -0.54, "Cl23": -0.61, "B24": -0.44}, "work_function_eV": {"clean": 4.84, "with_it": 4.24}, "d_band_centre_of_the_bonded_atoms_when_clean_eV": -0.2, "largest_move_of_a_slab_atom_Å": 0.17, "wavenumbers_cm-1": "130i 30 41 57 62 78 92 107 133 139 157 170 211 230 255 279 303 346 361 367 392 466 490 498 547 581 582 585 672 699 715 762 781 786 798 800 805 816 824 852 856 888 906 923 954 985 990 994 1036 1040 1054 1075 1101 1143 1178 1241 1243 1256 1327 1350 1400 1421 2469 2833 3018 3034 3071 3135 3138 3149 3151 3161", "structure_Å": "Mo1 0.00 0.00 3.89; C2 -1.28 -0.35 5.72; H3 -2.06 -1.10 5.73; C4 0.06 -0.52 6.20; H5 0.49 -1.45 6.55; C6 0.76 0.69 6.01; H7 1.82 0.84 6.21; C8 -0.13 1.65 5.42; H9 0.12 2.68 5.18; C10 -1.41 1.01 5.25; H11 -2.32 1.48 4.89; C12 -1.74 -0.60 2.42; H13 -1.94 -1.68 2.53; C14 -0.50 -0.06 1.78; H15 0.48 -0.65 1.87; C16 -0.60 1.38 2.31; H17 0.19 2.14 2.14; C18 -2.05 1.72 2.14; H19 -2.43 2.62 2.65; C20 -2.78 0.44 2.23; H21 -3.72 0.37 2.79; Cl22 2.34 0.92 2.93; Cl23 0.79 -2.28 3.57; B24 3.81 0.41 1.35; Mo(s) -2.44 -0.90 0.13; Mo(s) 0.35 -0.93 -0.13; Mo(s) -0.60 1.70 0.07; Mo(s) -3.31 1.63 0.14; Mo(s) 2.20 1.63 0.08; Mo(s) 3.00 -1.01 -0.03; Mo(s) 5.68 -0.86 0.14; Mo(s) 4.90 1.72 0.03"}}, "notes": ["MoCp2Cl2* is taken as it lands from the gas, with no full bond from its Mo to the slab. A form with one may be much lower, and may be the one in which it lands on another face.", "Whatever has over nine atoms other than H is in a wider cell than the rest. Each energy is taken against its own cell's clean slab."], "doubts": ["Some of these results are doubtful; see the notes after them."], "notes_on_the_results": {"doubts": ["MoCp2Cl* has a ring that lies on the slab, and holds its Mo by only one carbon, so it's well on the way to splitting."]}, "run_times": ["a search for a fragment's poses with the learned potential PET-MAD (123 atoms): 696 s on 16 vCPUs (AMD EPYC).", "a search for a step's saddles with the learned potential PET-MAD, 2 runs (124 atoms): 3,837 to 6,946 s each on 16 vCPUs (AMD EPYC, Intel Xeon).", "rev-vdW-DF2 search for a saddle and its ends in our DFT code, with the learned potential PET-MAD choosing the steps, 3 runs (124 atoms): 6,677 to 20,512 s each on 16 vCPUs (AMD EPYC, Intel Xeon).", "rev-vdW-DF2 relaxation of a slab in our DFT code (100 atoms): 112 s on 16 vCPUs (AMD EPYC).", "rev-vdW-DF2 single point on a slab in our DFT code, with a search for lower electronic states, 2 runs (100 atoms): 46 to 698 s each on 16 vCPUs (AMD EPYC).", "r²SCAN+rVV10 single point on a slab in our DFT code, with a search for lower electronic states, 2 runs (100 to 124 atoms): 342 to 344 s each on 16 vCPUs (AMD EPYC).", "optB88-vdW single point on a slab in our DFT code, with a search for lower electronic states, 2 runs (100 to 124 atoms): 82 to 127 s each on 16 vCPUs (AMD EPYC).", "RPBE single point on a slab in our DFT code, with a search for lower electronic states, 2 runs (100 to 124 atoms): 78 to 116 s each on 16 vCPUs (AMD EPYC).", "searches for saddles and their ends with a learned potential, and not DFT (124 atoms): 34 s on one shared H100.", "a run of our DFT code that needed more memory (124 atoms): 785 s on 16 vCPUs (Intel Xeon).", "rev-vdW-DF2 single point on a slab in our DFT code, with a search for lower electronic states (124 atoms): 311 s on 32 vCPUs (AMD EPYC).", "rev-vdW-DF2 force constants of an adsorbate by finite differences in our DFT code, 4 runs (124 atoms): 1,995 to 5,702 s each on 16 vCPUs (AMD EPYC, Intel Xeon)."]}